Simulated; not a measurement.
{"formula": "MgCd3Te4", "space_group": "P-43m", "property": "relaxed structure and formation energy", "method": {"name": "r²SCAN+rVV10", "program": "dft", "known_error": "On compounds with a large volume per atom in our tests, it missed measured formation enthalpies by 0.06 eV per atom and volumes by 1.7% on average. Its competing phases and elements may have used one too. Put on one zero, their energies agreed within 0.13 meV per atom in nine of ten, but about one magnetic run in fifty ended in another state."}, "notes": ["A learned potential took the relaxation's first steps, and DFT finished it. No distortion of lower symmetry was looked for, except any that an order of spins or orbitals brings, so the crystal may be unstable against one.", "The values with spin–orbit coupling rest on a further run, with no atom moved. All the others leave it out.", "The hull is built from a list of measured and predicted phases of these elements, in the same method. Most of those were relaxed by a learned potential and then loosely by DFT, which in a few left the potential's cell as it was.", "The formation energy is relative to hcp Mg, hcp Cd and trigonal Te.", "The gap in r²SCAN+rVV10 is typically 20 to 30% too narrow, by our tests.", "With spin–orbit coupling a gap in r²SCAN+rVV10 is usually too narrow, so it needn't be nearer the real one than the gap without."], "values": {"formation_energy_eV_per_atom": -0.643, "energy_above_hull_meV_per_atom": 2, "cohesive_energy_eV_per_atom": 2.62, "band_gap_eV": 1.63, "gap_is_direct": true, "least_direct_gap_eV": 1.63, "density_g_per_cm3": 5.28, "volume_Å3_per_atom": 34.27, "magnetic_order": "none", "formation_energy_with_spin_orbit_eV_per_atom": -0.634, "band_gap_with_spin_orbit_eV": 1.37, "least_direct_gap_with_spin_orbit_eV": 1.37, "dimensions_of_bonding": 3, "is_polar": false, "nearest_neighbours_Å": {"Mg–Te": 2.78, "Cd–Te": 2.82}, "neighbours": {"Mg": "4 Te at 2.78 Å [MgTe₄ tetrahedron]", "Cd": "4 Te at 2.82 Å [CdTe₄ tetrahedron]", "Te": "1 Mg at 2.78 Å and 3 Cd at 2.82 Å"}, "lowest_mixture_of_other_formulas": [{"formula": "CdTe", "space_group": "F-43m", "share_of_atoms": 0.75, "formation_energy_eV_per_atom": -0.517, "structure_is_from": "the Materials Project"}, {"formula": "MgTe", "space_group": "P6_3mc", "share_of_atoms": 0.25, "formation_energy_eV_per_atom": -1.029, "structure_is_from": "the Materials Project"}], "energy_above_that_mixture_meV_per_atom": 2}, "structure": {"cell": {"a": 6.496}, "sites": [["Mg", "1a", 0, 0, 0], ["Cd", "3c", 0, 0.5, 0.5], ["Te", "4e", 0.2472, 0.2472, 0.2472]], "relaxed_in": "r²SCAN+rVV10", "before_relaxation": {"source": "a calculated one from the Alexandria database", "space_group": "P-43m", "cell": {"a": 6.587}, "sites": [["Mg", "1a", 0, 0, 0], ["Cd", "3c", 0, 0.5, 0.5], ["Te", "4e", 0.247, 0.247, 0.247]]}}, "notes_on_the_results": {"notes": ["Another structure of this formula, one from Alexandria in space group I-42m, is level with the crystal, and has nearly the same volume.", "No moments survive from a start with parallel spins.", "The band gap is direct, at Γ."]}, "run_times": {"relaxation_and_ground_state": ["The learned potential PET-MAD, first guess at the structure, which DFT may not use (8 atoms): 15 s on 4 vCPUs (Intel Xeon).", "r²SCAN+rVV10 single point, 3 runs (8 atoms): from 7 s (3×3×3 k-mesh) to 10 s (128 k-points) on 4 vCPUs (AMD EPYC), summing to 26 s.", "r²SCAN+rVV10 relaxation (8 atoms, 32 k-points, 4 steps): 9 s on 4 vCPUs (AMD EPYC).", "r²SCAN+rVV10 single point with band energies, 2 runs (8 atoms, 32 k-points): 9 s (bands at 8 k-points) and 11 s (bands at 19 k-points) on 4 vCPUs (AMD EPYC).", "r²SCAN+rVV10+SOC single point with band energies (8 atoms, 3×3×3 k-mesh, bands at 7 k-points): 24 s on 4 vCPUs (AMD EPYC).", "r²SCAN+rVV10+SOC single point with band energies (8 atoms, 3×3×3 k-mesh, with a search for the band edges over many further k-points): 8 s on 16 vCPUs (AMD EPYC).", "Together these used 8.4 vCPU-minutes."]}}